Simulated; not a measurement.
{"formula": "Hf2FePdSb2", "space_group": "I-42d", "property": "electronic permittivity and Born charges", "method": {"name": "HSE06 perturbation theory, with the ions held, on the structure from r²SCAN", "program": "dft", "known_error": "In our tests of HSE06 on 19 crystals without moments, the electronic permittivity was typically 2% from the measured one, and at worst 35% too low."}, "notes": ["The indices and the reflectance, at normal incidence, hold well below the gap and above the vibrations, and the polarisability is by Clausius and Mossotti's relation. A single permittivity is a mean over directions, and the single index and the reflectance follow from the mean electronic permittivity. The principal indices are listed lowest first, and the birefringence is their spread.", "Tensors have x along a and y in the plane of a and b, and a Born tensor is that of the atom at its site's listed position, with a row for each direction of the field.", "The structure's stability wasn't tested in HSE06.", "The values leave out spin–orbit coupling."], "caution": "Some of these results are doubtful; see the notes after them.", "structure": {"cell": {"a": 6.207, "c": 12.28}, "sites": [["Hf", "8d", 0.2379, 0.25, 0.125], ["Fe", "4a", 0, 0, 0], ["Pd", "4b", 0, 0, 0.5], ["Sb", "8d", 0.7655, 0.25, 0.125]], "relaxed_in": "r²SCAN", "starting_structure": "a calculated one from the Open Quantum Materials Database"}, "values": {"electronic_permittivity": 16.2, "refractive_index": 4.03, "principal_refractive_indices": [4.029, 4.029, 4.032], "birefringence": 0.003, "reflectance_below_the_gap": 0.363, "electronic_polarisability_Å3_per_formula_unit": 23.6, "electronic_permittivity_tensor": [[16.2, 0, 0], [0, 16.2, 0], [0, 0, 16.3]], "born_charges_e": [{"site": "Hf", "mean": 3.13, "tensor": [[2.98, 0, 0], [0, 3.24, 0.78], [0, 0.8, 3.17]]}, {"site": "Fe", "mean": -6.52, "tensor": [[-6.51, 0.33, 0], [-0.33, -6.51, 0], [0, 0, -6.53]]}, {"site": "Pd", "mean": -3.22, "tensor": [[-3.18, -0.07, 0], [0.07, -3.18, 0], [0, 0, -3.31]]}, {"site": "Sb", "mean": 1.74, "tensor": [[1.82, 0, 0], [0, 1.65, 0.23], [0, 0.39, 1.75]]}]}, "ground_state": {"method": "r²SCAN", "program": "dft", "energy_above_hull_meV_per_atom": 0, "magnetic_order": "none"}, "notes_on_the_results": {"notes": ["Those differ slightly, which adds to the error of any difference between the runs, and can by itself fail a check.", "The field's k-mesh was a little too coarse. So HSE06's response is corrected by two thirds of the change that r²SCAN shows from that mesh to a converged one, since HSE06's electronic permittivity changed by about that share in our tests. Uncorrected, the mean electronic permittivity is 15.68.", "Where the gap without exact exchange is narrow or closed, as it is here, HSE06's electronic permittivity can be far off.", "The remaining notes are on the crystal's structure and ground state.", "Without spin–orbit coupling, a narrow gap in r²SCAN of a compound of Sb, Te, Hg or Tl can be too wide as well as too narrow."]}, "run_times": {"this_property": ["HSE06 single point (12 atoms, 32 k-points): 22 s on 16 vCPUs (AMD EPYC).", "HSE06 DFPT permittivity and Born charges with their ground state (12 atoms, 32 k-points): 29 min on 16 vCPUs (AMD EPYC).", "r²SCAN DFPT permittivity and Born charges with their ground state (12 atoms, 32 k-points): 7.1 min on 4 vCPUs (AMD EPYC).", "r²SCAN DFPT permittivity and Born charges with their ground state (12 atoms, 5×5×5 k-mesh, further k-points of its own for the field's response): 28 s on 16 vCPUs (AMD EPYC).", "Together these used 8.5 vCPU-hours."]}}